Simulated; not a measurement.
{"formula": "FrZnCmS3", "space_group": "Cmcm", "property": "relaxed structure and formation energy", "method": {"name": "r²SCAN+rVV10", "program": "dft", "known_error": "On compounds of Pa to Cm in our tests, with or without rVV10, it missed over 50 measured formation enthalpies by 0.07 to 0.08 eV per atom and 147 volumes by 2.2% on average."}, "notes": ["DFT took every step of the relaxation. No distortion of lower symmetry was looked for, except any that an order of spins or orbitals brings, so the crystal may be unstable against one.", "The values with spin–orbit coupling rest on a further run, with no atom moved and the spins started along c. All the others leave it out. With Pa to Cm we haven't tested the coupling's effect on the formation energy against measurement, and it can differ much between functionals and between programs.", "The hull is built from a list of measured and predicted phases of these elements, in the same method. Most of those were relaxed by a learned potential and then loosely by DFT, which in a few left the potential's cell as it was.", "The density takes Cm's mass number as 247.", "A label such as S1 counts that element's sites, in the structure's order.", "Our list of phases has no other structure of this formula, so none was compared.", "Nearly all the compounds of Cm and Fr from which the hull is built are copies of like elements' compounds, so a missing competing phase is likelier than usual.", "Francium and curium have no stable isotopes, so this crystal is radioactive.", "Its gap is called direct or indirect in the zone of the magnetic cell, which is twice as large as the crystal's primitive cell and folds its bands.", "The gap in r²SCAN+rVV10 is typically 20 to 30% too narrow, by our tests.", "With spin–orbit coupling a gap in r²SCAN+rVV10 is usually too narrow, so it needn't be nearer the real one than the gap without.", "r²SCAN+rVV10 can choose the wrong magnetic order, or give one to a crystal that really has none."], "caution": "Some of these results are doubtful; see the notes after them.", "structure": {"cell": {"a": 4.062, "b": 15.562, "c": 10.731}, "sites": [["Fr", "4c", 0, 0.2623, 0.25], ["Zn", "4c", 0, 0.5417, 0.25], ["Cm", "4a", 0, 0, 0], ["S", "4c", 0, 0.9523, 0.25], ["S", "8f", 0, 0.3847, 0.564]], "relaxed_in": "r²SCAN+rVV10", "before_relaxation": {"source": "a guess, made by putting other elements into another crystal's structure, with its cell estimated from like compounds, by learned potentials and a fit to DFT's volumes", "space_group": "Cmcm", "cell": {"a": 4.129, "b": 15.903, "c": 10.887}, "sites": [["Fr", "4c", 0, 0.261, 0.25], ["Zn", "4c", 0, 0.5392, 0.25], ["Cm", "4a", 0, 0, 0], ["S", "4c", 0, 0.9493, 0.25], ["S", "8f", 0, 0.386, 0.5635]]}}, "values": {"formation_energy_eV_per_atom": -1.683, "energy_above_hull_meV_per_atom": 0, "band_gap_eV": 2.92, "gap_is_direct": false, "least_direct_gap_eV": 2.95, "density_g_per_cm3": 6.19, "volume_Å3_per_atom": 28.26, "magnetic_order": "antiferromagnetic", "kind_of_order_is_decided_in_this_method": true, "net_moment_μB_per_formula_unit": 0.0, "formation_energy_with_spin_orbit_eV_per_atom": -1.674, "band_gap_with_spin_orbit_eV": 2.74, "dimensions_of_bonding": 3, "is_polar": false, "nearest_neighbours_Å": {"Zn–S": 2.3, "Cm–S": 2.78, "Fr–S": 3.59}, "neighbours": {"Fr": "8 S (2 at 3.59, 4 at 3.65 and 2 at 3.87 Å)", "Zn": "4 S (2 at 2.30 and 2 at 2.46 Å) [ZnS₄ tetrahedron, angles 106 to 120°]", "Cm": "6 S (2 at 2.78 and 4 at 2.80 Å) [CmS₆ octahedron, angles 86 to 94°]", "S1": "2 Zn at 2.46 Å (111° apart), 2 Cm at 2.78 Å and 2 Fr at 3.59 Å", "S2": "1 Zn at 2.30 Å, 2 Cm at 2.80 Å and 3 Fr (2 at 3.65 and 1 at 3.87 Å)"}, "shortest_distances_of_other_pairs_Å": {"Zn–Cm": 3.43, "Fr–Zn": 3.99}, "lowest_mixture_of_other_formulas": [{"formula": "FrCmS2", "space_group": "P6_3/mmc", "share_of_atoms": 0.667, "formation_energy_eV_per_atom": -2.014, "structure_is_by_analogy": true}, {"formula": "ZnS", "space_group": "F-43m", "share_of_atoms": 0.333, "formation_energy_eV_per_atom": -0.973, "structure_is_from": "the Materials Project"}], "energy_above_that_mixture_meV_per_atom": -16}, "notes_on_the_results": {"notes": ["Through its 4 S, Zn shares edges with 4 Cm, and corners with 2 Zn (Zn–S–Zn 111°). Through its 6 S, Cm shares edges with 4 Zn and 2 Cm, and corners with 2 Cm (Cm–S–Cm 149°). That count leaves out Fr.", "The formation energy is relative to bcc Fr (a calculated form, as the solid has never been made), hcp Zn, antiferromagnetic distorted double hcp Cm and orthorhombic S₈.", "The relaxed crystal is itself among the listed phases, one built by analogy with a form of CsGdZnS₃.", "Its band edges weren't searched for again with spin–orbit coupling, so its gap with that may be too wide."]}, "run_times": {"relaxation_and_ground_state": ["r²SCAN+rVV10 single point, 9 runs (spin-polarised): from 53 s (12 atoms, 24 k-points, light settings) to 2.6 min (12 atoms, 48 k-points) on 4 vCPUs (Intel Xeon), summing to 14 min.", "r²SCAN+rVV10 single point, 6 runs (spin-polarised): from 33 s (24 atoms, 12 k-points, light settings) to 3.5 min (24 atoms, 72 k-points) on 16 vCPUs (Intel Xeon), summing to 7.2 min.", "r²SCAN+rVV10 relaxation (12 atoms, 48 k-points, spin-polarised, 7 steps): 2.2 min on 16 vCPUs (Intel Xeon).", "r²SCAN+rVV10 single point with band energies, 3 runs (24 atoms, spin-polarised): from 70 s (8 k-points, bands at 12 k-points) to 4.7 min (72 k-points, bands at 68 k-points) on 16 vCPUs (Intel Xeon), summing to 10 min.", "r²SCAN+rVV10+SOC single point with band energies (24 atoms, 8 k-points, bands at 12 k-points): 9.2 min on 16 vCPUs (Intel Xeon).", "Together these used 8.7 vCPU-hours."]}}